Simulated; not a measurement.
{"formula": "Sr3(BO3)P", "space_group": "P6_3/mmc", "property": "self-trapping of a carrier as a small polaron", "of": {"carrier": "electron"}, "method": {"name": "r²SCAN supercell at one k-point, searched from several distortions in PBEsol, with the carrier's self-interaction avoided by taking its energy from an orbital of the distorted, neutral cell and its forces from a run with a twentieth of it", "program": "VASP 6.6.1, with our DFT code for the permittivities", "known_error": "In 34 cases in oxides and halides, of which only three were free holes, it agreed with measurement on whether a carrier traps itself."}, "notes": ["A starting distortion around a single atom was calculated for Sr, and for no other element.", "Only a few of the crystal's bonds and sites were distorted, so a trap elsewhere isn't ruled out.", "The remaining notes are on the crystal's structure and ground state.", "The gap in r²SCAN is typically 20 to 30% too narrow, by our tests."], "values": {"trapping_energy_eV": 0.0}, "structure": {"cell": {"a": 5.262, "c": 12.742}, "sites": [["Sr", "2b", 0, 0, 0.25], ["Sr", "4f", "1/3", "2/3", 0.6009], ["B", "2c", "1/3", "2/3", 0.25], ["P", "2a", 0, 0, 0], ["O", "6h", 0.4845, 0.969, 0.25]], "relaxed_in": "r²SCAN", "starting_structure": "a measured one from the Crystallography Open Database"}, "ground_state": {"method": "r²SCAN", "program": "our DFT code", "energy_above_hull_meV_per_atom": 0, "magnetic_order": "none"}, "notes_on_the_results": {"notes": ["The supercell has 64 atoms, and its images lie 10.5 Å apart. In that cell, at one mean-value k-point, away from Γ, VASP relaxed three starting distortions with PBEsol, in which none bound the electron, and then the likeliest of them with r²SCAN. In r²SCAN, at that k-point, the undistorted cell's lowest empty orbital is 84% on Sr and 13% on O, counting only what lies within spheres about the atoms, which would miss much of it if it is s-like.", "No self-trapped electron was found. From the likeliest starting structure it spread too far to count as localised in both functionals, even when the forces that it exerts on the atoms were artificially increased. So the trapping energy is given as 0. A large polaron, wider than the cell, isn't ruled out."]}, "run_times": {"this_property": ["Our DFT code, r²SCAN single point (16 atoms, 50 k-points): 11 s on 4 vCPUs (AMD EPYC).", "Our DFT code, r²SCAN DFPT Γ-point phonons, permittivity and Born charges with their ground state (16 atoms, 75 k-points, further k-points of its own for the field's response): 39 s on 16 vCPUs (AMD EPYC).", "pydefect, finite-size charge corrections: 3 s on 4 vCPUs (AMD EPYC)."]}}